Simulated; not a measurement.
{"formula": "Cs3AuGe4", "space_group": "Pmmn", "property": "lattice thermal conductivity", "of": {"temperature_K": 300}, "method": {"name": "the phonons' Boltzmann equation with three-phonon, four-phonon and isotope scattering, and wave-like tunnelling between branches, on forces from r²SCAN", "program": "The DFT code, phono3py 4.13 and FourPhonon 1.3, with our own scripts for the force constants", "known_error": "In our test of r²SCAN near 300 K on 7 crystals with such strongly damped phonons, it was typically a factor of 1.4 from the measured value, and mostly too low."}, "notes": ["The conductivity is a mean over directions, for the perfect lattice as it is at 0 K, whether or not that survives to this temperature.", "The force constants were fitted to the forces in 86 randomly displaced supercells, with Born charges found by perturbation theory with r²SCAN.", "The strongest bonds set the cubic forces' share, which says little of a loosely held atom.", "The carriers' medians are weighted by the heat that each mode carries, and that of the free path needn't be the product of the other two. These medians follow whichever modes still carry the heat, so more scattering can raise them.", "The carriers' speed along a direction is only its part that way, and the figures that name no direction are of the mean.", "Branches are counted from the lowest at each wavevector.", "The phonons' mesh has 495 wavevectors, and a listed mode's share of the heat is that of all its equivalent wavevectors together. The modes nearest Γ also stand for the longer waves that the mesh misses, so their shares, and those of the lowest frequencies, depend on the mesh. The four-phonon rates are sampled at random, so the lifetime and share of a mode that is scattered mostly that way can be far off.", "Tunnelling between branches is in the conductivity, and is left out of the shares of the heat and of the medians.", "An element's sites are numbered in the order in which the structure lists them.", "Wavevectors q are in the reciprocal axes of the conventional cell.", "The values leave out spin–orbit coupling.", "The remaining notes are on the crystal's structure and ground state.", "In an intermetallic compound, boride, carbide or silicide of a transition metal, the gap in r²SCAN can be too wide as well as too narrow.", "With spin–orbit coupling a gap in r²SCAN is usually too narrow, so it needn't be nearer the real one than the gap without."], "caution": "Some of these results are doubtful; see the notes after them.", "values": {"conductivity_W_per_m_K": 0.41, "conductivity_by_axis_W_per_m_K": {"a": 0.36, "b": 0.28, "c": 0.59}, "isotopically_pure_conductivity_W_per_m_K": 0.41, "conductivity_in_100_nm_grains_W_per_m_K": 0.34, "conductivity_by_axis_within_one_100_nm_grain_W_per_m_K": {"a": 0.3, "b": 0.24, "c": 0.48}, "frequency_below_which_heat_is_carried_in_100_nm_grains_cm-1": {"50%": 23, "90%": 58}, "percent_of_heat_by_the_lowest_three_branches_in_100_nm_grains": 52, "lattice_thermal_diffusivity_mm2_per_s": 0.37, "isochoric_heat_capacity_MJ_per_m3_K": 1.1, "heat_carriers": {"median_free_path_nm": 12, "median_speed_km_per_s": 1.2, "median_lifetime_ps": 8.7, "percent_of_heat_capacity_that_carries_half_the_heat": 0.71}, "heat_carriers_along_the_best_direction": {"median_speed_km_per_s": 1.3, "median_lifetime_ps": 8.6, "percent_of_heat_capacity_that_carries_half_the_heat": 0.34}, "heat_carriers_along_the_worst_direction": {"median_speed_km_per_s": 0.77, "median_lifetime_ps": 11, "percent_of_heat_capacity_that_carries_half_the_heat": 0.28}, "frequency_below_which_heat_is_carried_cm-1": {"50%": 20, "90%": 51}, "percent_of_heat_by_frequency_cm-1": {"0 to 20": 53, "20 to 30": 17, "30 to 40": 14, "40 to 50": 6, "50 to 60": 3, "60 to 70": 2, "70 to 80": 2, "over 80": 3}, "percent_of_heat_by_branch": {"1": 15, "2": 19, "3": 26, "4": 6, "5": 6, "6": 3, "7 to 48": 25}, "modes_that_carry_the_most_heat": [{"branch": 3, "at": "q = (0, 0, 1/11)", "equivalent_wavevectors": 2, "frequency_cm-1": 18, "speed_km_per_s": 3.5, "lifetime_ps": 35, "percent_of_heat": 6.4}, {"branch": 3, "at": "q = (1/9, 0, 1/11)", "equivalent_wavevectors": 4, "frequency_cm-1": 20, "speed_km_per_s": 3.1, "lifetime_ps": 16, "percent_of_heat": 4.2}, {"branch": 3, "at": "q = (0, 1/5, 1/11)", "equivalent_wavevectors": 4, "frequency_cm-1": 19, "speed_km_per_s": 2.7, "lifetime_ps": 18, "percent_of_heat": 3.7}, {"branch": 3, "at": "q = (1/9, 0, 0)", "equivalent_wavevectors": 2, "frequency_cm-1": 12, "speed_km_per_s": 2.3, "lifetime_ps": 28, "percent_of_heat": 2.5}, {"branch": 2, "at": "q = (1/9, 1/5, 1/11)", "equivalent_wavevectors": 8, "frequency_cm-1": 14, "speed_km_per_s": 1.6, "lifetime_ps": 20, "percent_of_heat": 2.3}, {"branch": 3, "at": "q = (1/9, 1/5, 0)", "equivalent_wavevectors": 4, "frequency_cm-1": 16, "speed_km_per_s": 2.1, "lifetime_ps": 17, "percent_of_heat": 2.1}, {"branch": 2, "at": "q = (1/9, 0, 1/11)", "equivalent_wavevectors": 4, "frequency_cm-1": 12, "speed_km_per_s": 1.8, "lifetime_ps": 25, "percent_of_heat": 2.1}, {"branch": 3, "at": "q = (1/9, 1/5, 1/11)", "equivalent_wavevectors": 8, "frequency_cm-1": 20, "speed_km_per_s": 2.0, "lifetime_ps": 9.8, "percent_of_heat": 1.9}], "heat_capacity_weighted_anharmonic_linewidth_percent_of_frequency": 6.0, "that_linewidth_without_four_phonon_scattering_percent": 3.3, "cubic_forces_at_classical_thermal_displacements_percent_of_harmonic": 23, "four_phonon_percent_of_heat_carrying_phonons_scattering": 17, "tunnelling_percent_of_conductivity": 19}, "structure": {"origin_choice": 2, "cell": {"a": 7.268, "b": 13.158, "c": 6.162}, "sites": [["Cs", "2a", 0.25, 0.25, 0.0675], ["Cs", "4e", 0.25, 0.0159, 0.6572], ["Au", "2b", 0.25, 0.75, 0.8027], ["Ge", "4e", 0.25, 0.6461, 0.1658], ["Ge", "4f", 0.5636, 0.25, 0.564]], "relaxed_in": "r²SCAN", "starting_structure": "a measured one from the Crystallography Open Database"}, "ground_state": {"method": "r²SCAN", "program": "dft", "energy_above_hull_meV_per_atom": 0, "magnetic_order": "none"}, "notes_on_the_results": {"notes": ["The conductivity would be 21% higher without four-phonon scattering, and unchanged in the relaxation-time approximation.", "Our own correction for the longest sound waves, which phono3py's mesh samples poorly, gives 12% of the conductivity.", "The grains' walls are taken to scatter every phonon. The conductivity in grains includes 0.08 W/(m K) of tunnelling, which was calculated again with the walls' scattering added to the modes' widths. The values by axis within one grain include tunnelling.", "Tunnelling isn't calculated again for the mean values without four-phonon scattering and with one isotope of each element, but is held at 0.08 W/(m K).", "By the fitted force constants, the lowest optical mode at Γ is 19 cm⁻¹, moving the atoms mostly along a, with 40% of its kinetic energy on Au, 34% on Ge (17% on Ge2 and 16% on Ge1) and 26% on Cs (25% on Cs1); and the lowest mode of the waves that double the cell, at q = (0, 1/2, 0), is 13 cm⁻¹, moving the atoms mostly along a, with 38% of its kinetic energy on Cs (19% on Cs2 and 19% on Cs1), 33% on Ge (17% on Ge2 and 16% on Ge1) and 29% on Au. Under 40 cm⁻¹ the fit can be off by tens of cm⁻¹, and can hide a weak instability. A mode can be low because its atoms are heavy, so these shares needn't show which atom is held most loosely.", "At 300 K its phonons are strongly damped. Heat then also shifts their frequencies, which is left out, and can change the value by a third or more.", "A separate calculation of its harmonic spectrum, by frozen waves, found no imaginary mode at its own wavevectors."]}, "run_times": {"this_property": ["Drawing of randomly displaced supercells: 2 s on 4 vCPUs (AMD EPYC).", "r²SCAN single point, 90 runs: from 15 s (48 atoms, 6 k-points) to 59 s (80 atoms, 8 k-points) on 16 vCPUs (AMD EPYC), summing to 41 min.", "r²SCAN DFPT permittivity and Born charges with their ground state (16 atoms, 48 k-points, 168-point k-mesh for the density and further k-points of its own for the field's response): 2.9 min on 16 vCPUs (AMD EPYC).", "phono3py and FourPhonon, phonon Boltzmann transport with three-phonon scattering and randomly sampled four-phonon processes, after a fit of force constants to given forces (16 atoms, 495 three-phonon q-points): 2.6 min on 16 vCPUs (AMD EPYC).", "Together these used 12 vCPU-hours."]}}